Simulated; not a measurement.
{"formula": "TiCoGe", "space_group": "P-62m", "property": "Bader charges", "method": {"name": "r²SCAN, with Bader's analysis of the density", "program": "our DFT code", "known_error": "In our tests on over 100 crystals, our DFT code's and VASP's mean charges of an element differed by 0.01 e in the median, and by about 0.3 e at most, in perchlorates, where our DFT code's match a calculation with all the electrons."}, "notes": ["Sites are numbered by element in the order of the structure's list, and are given only where an element's atoms differ by 0.05 e or more.", "A Bader charge is not an oxidation state: in a salt it's usually smaller, and in an alloy it also counts how the atoms share the space.", "Our own script averages the atoms' charges, and gives any maximum of the density on a bond between two like atoms of a non-metal or metalloid to those atoms.", "Electrons between the atoms, as in an electride, count as an atom's unless the density has a maximum there.", "The remaining notes are on the crystal's structure and ground state.", "r²SCAN can give a metal moments that are too large, or that the real one lacks, and can choose the wrong order."], "structure": {"cell": {"a": 6.263, "c": 3.618}, "sites": [["Ti", "3f", 0.4211, 0, 0], ["Co", "3g", 0.7522, 0, 0.5], ["Ge", "1a", 0, 0, 0], ["Ge", "2d", "1/3", "2/3", 0.5]], "relaxed_in": "r²SCAN", "starting_structure": "a calculated one from the Materials Project"}, "values": {"mean_charges_e": {"Ti": 1.41, "Co": -0.38, "Ge": -1.03}, "charges_of_unlike_sites_e": {"Ge1": -0.68, "Ge2": -1.2}, "mean_basin_volumes_Å3": {"Ti": 10.1, "Co": 13.4, "Ge": 17.5}}, "ground_state": {"method": "r²SCAN", "program": "our DFT code", "energy_above_hull_meV_per_atom": 0, "magnetic_order": "antiferromagnetic"}, "run_times": {"this_property": ["Our DFT code, r²SCAN single point with Bader charges (18 atoms, 448 k-points, spin-polarised): 67 s on 16 vCPUs (AMD EPYC)."]}}